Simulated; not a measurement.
{"material": "monolayer MoSSe (Se side down) on Nb₂CS₂", "family": "contacts to monolayer semiconductors", "design": {"channel": "Se-down-MoSSe", "contact": "Nb2CS2", "face": null}, "system": "monolayer MoSSe (Se side down) on Nb₂CS₂", "channel": "MoSSe (Se side down)", "contact": "Nb₂CS₂", "contact_structure": "sulfur-ended MXene", "contact_face": "(0001)", "method": "One unstrained sheet on a slab of the contact, relaxed in r²SCAN+rVV10 by our DFT code, with 0.1 eV of Gaussian smearing, from a structure that the learned potential PET-MAD had chosen and relaxed. The free sheet's HSE06 band edges, with spin–orbit shifts from r²SCAN in VASP, are placed by the electrostatic potential at the sheet's innermost atoms. The values are the cells' weighted mean.", "check_against_measurements": {"summary": "Against published spectra of 18 monolayers on clean conductors (such as those of Bruix et al.), hole barriers were 0.20 eV off (root mean square, and 0.64 at worst), and the change from one channel to another 0.13 eV off, while three monolayer transistors' electron barriers (Xing et al. and Liu et al.) were 0.16 to 0.63 eV under the calculated ones. The change from one contact to another is much less sure: in those spectra it was 0.23 eV off, no better than predicting no change (0.20), and in devices, mostly of thicker flakes that were calculated as one sheet, it was 0.34 eV off against 0.42, a gain that rests on one laboratory's series, with only 5 of 14 large calculated changes measured at half their size or more. One more measured contact gave no result, as its relaxation didn't settle. A later comparison, with one spectrum each of MoSSe, WSSe, PtTe₂, phosphorene, arsenene and PbI₂ (such as that of Sakano et al.), was worse: their hole barriers were 0.38 eV off (0.73 for phosphorene), and a change of channel 0.41 eV, against 0.73 for predicting none. Beyond those, only the dichalcogenides of Mo and W, PtSe₂, InSe and GaSe were compared. The other properties, the metallic compounds and most of the other contacts weren't.", "properties": {"electron barrier": {"bar": "missed, with an error of 0.23 eV in a change of contact in spectra, against 0.20 for predicting no change, though it met the bar in devices and, over all the spectra, for a change of channel", "least_change_taken_as_resolved": "0.45 eV"}, "hole barrier": {"bar": "missed, with an error of 0.23 eV in a change of contact in spectra, against 0.20 for predicting no change, though it met the bar in devices and, over all the spectra, for a change of channel", "least_change_taken_as_resolved": "0.45 eV"}}, "failed": {"a barrier's change between two contacts, against spectra": "an error in a change of 0.23 eV, against a bar of 0.40 and 0.20 for predicting no change, though it beat that against devices"}}, "limits": "This is an ideal, clean and static contact to an undoped sheet, unlike a metal that is evaporated straight onto one. The free sheet's edges are moved rigidly, which leaves out the contact's screening of the gap and the mixing of their states. Barriers read from transistors can be far lower. Only pure Fe, Co and Ni have spin, and no charge density wave is looked for, though a contact's free top layer can relax into one. The sheet can shift one thin slab's work function by up to about 0.3 eV.", "notes": ["its edges are moved with the potential at its middle, so once carriers enter a band that lies on one side, the barriers can be off by about 0.3 eV"], "definitions": "The electron barrier is the sheet's conduction edge less the Fermi level, and the hole barrier the Fermi level less its valence edge. The spacing is between the two facing planes of atoms. The work of separation parts the two without letting either relax.", "free_sheet": {"structure": "Janus 2H", "lattice_A": [3.237, 3.237], "ionisation_energy_eV": 5.588, "electron_affinity_eV": 3.641}, "values": {"electron_barrier_eV": 1.723, "hole_barrier_eV": 0.224, "work_function_of_slab_underside_eV": 5.783, "vacuum_level_change_on_adding_sheet_eV": 0.316, "rigid_work_of_separation_J_per_m2": 0.375, "spacing_between_outer_planes_A": 3.198}, "cells": [{"contact_thickness": "2 layers", "contact_strains": [-0.0129, -0.0129], "area_A2": 9.07, "weight": 0.68, "values": {"electron_barrier_eV": 1.694, "hole_barrier_eV": 0.253, "work_function_of_slab_underside_eV": 5.715, "vacuum_level_change_on_adding_sheet_eV": 0.357, "rigid_work_of_separation_J_per_m2": 0.403, "spacing_between_outer_planes_A": 3.084}, "largest_force_eV_per_A": 0.012, "structure_from_learned_potential": {"cell_A": [[3.237, 0.0, 0.0], [-1.618, 2.803, 0.0], [0.0, 0.0, 35.168]], "symbols": ["Mo", "S", "Se", "S", "Nb", "C", "Nb", "S", "S", "Nb", "C", "Nb", "S"], "positions_A": [[1.616, 2.797, 26.638], [1.616, 4.666, 28.168], [1.618, 4.666, 24.956], [-0.002, 0.001, 21.663], [1.618, 0.933, 20.023], [-0.002, 1.871, 18.827], [-0.001, 0.001, 17.628], [1.618, 0.934, 15.99], [0.0, 0.0, 12.68], [1.618, 0.934, 11.041], [0.0, 1.869, 9.839], [0.0, 0.0, 8.64], [1.618, 0.934, 7.0]]}, "structure_after_dft": {"cell_A": [[3.237, 0.0, 0.0], [-1.618, 2.803, 0.0], [0.0, 0.0, 35.168]], "symbols": ["Mo", "S", "Se", "S", "Nb", "C", "Nb", "S", "S", "Nb", "C", "Nb", "S"], "positions_A": [[1.62, 2.803, 26.363], [1.62, 4.672, 27.885], [1.62, 4.672, 24.672], [-0.0, -0.0, 21.589], [1.618, 0.934, 19.95], [-0.0, 1.869, 18.753], [-0.0, -0.0, 17.555], [1.618, 0.934, 15.914], [0.0, 0.0, 12.926], [1.618, 0.934, 11.284], [0.0, 1.869, 10.084], [0.0, 0.0, 8.887], [1.618, 0.934, 7.245]]}}, {"contact_thickness": "2 layers", "contact_strains": [0.0274, 0.0274], "area_A2": 117.94, "weight": 0.32, "values": {"electron_barrier_eV": 1.786, "hole_barrier_eV": 0.161, "work_function_of_slab_underside_eV": 5.926, "vacuum_level_change_on_adding_sheet_eV": 0.229, "rigid_work_of_separation_J_per_m2": 0.315, "spacing_between_outer_planes_A": 3.441}, "largest_force_eV_per_A": 0.027, "structure_from_learned_potential": {"cell_A": [[-3.237, 11.212, 0.0], [-8.092, -8.409, 0.0], [0.0, 0.0, 34.942]], "symbols": ["Mo", "S", "Se", "Mo", "S", "Se", "Mo", "S", "Se", "Mo", "S", "Se", "Mo", "S", "Se", "Mo", "S", "Se", "Mo", "S", "Se", "Mo", "S", "Se", "Mo", "S", "Se", "Mo", "S", "Se", "Mo", "S", "Se", "Mo", "S", "Se", "Mo", "S", "Se", "S", "S", "S", "S", "S", "S", "S", "S", "S", "S", "S", "S", "Nb", "Nb", "Nb", "Nb", "Nb", "Nb", "Nb", "Nb", "Nb", "Nb", "Nb", "Nb", "C", "C", "C", "C", "C", "C", "C", "C", "C", "C", "C", "C", "Nb", "Nb", "Nb", "Nb", "Nb", "Nb", "Nb", "Nb", "Nb", "Nb", "Nb", "Nb", "S", "S", "S", "S", "S", "S", "S", "S", "S", "S", "S", "S", "S", "S", "S", "S", "S", "S", "S", "S", "S", "S", "S", "S", "Nb", "Nb", "Nb", "Nb", "Nb", "Nb", "Nb", "Nb", "Nb", "Nb", "Nb", "Nb", "C", "C", "C", "C", "C", "C", "C", "C", "C", "C", "C", "C", "Nb", "Nb", "Nb", "Nb", "Nb", "Nb", "Nb", "Nb", "Nb", "Nb", "Nb", "Nb", "S", "S", "S", "S", "S", "S", "S", "S", "S", "S", "S", "S"], "positions_A": [[-10.252, 1.054, 26.415], [-10.256, 2.926, 27.938], [-10.244, 2.92, 24.724], [-11.874, 3.855, 26.404], [-11.88, 5.722, 27.935], [-11.879, 5.724, 24.72], [-13.5, 6.656, 26.407], [-13.501, 8.523, 27.941], [-13.503, 8.531, 24.734], [-8.634, 3.855, 26.407], [-8.64, 5.724, 27.937], [-8.638, 5.723, 24.721], [-10.26, 6.653, 26.407], [-10.257, 8.521, 27.939], [-10.265, 8.518, 24.726], [-11.878, 9.455, 26.416], [-11.872, 11.329, 27.942], [-11.871, 11.322, 24.736], [-7.023, 6.66, 26.406], [-7.022, 8.529, 27.935], [-7.019, 8.529, 24.72], [-8.641, 9.456, 26.405], [-8.635, 11.327, 27.934], [-8.638, 11.32, 24.719], [-10.252, 12.261, 26.409], [-10.255, 14.132, 27.936], [-10.252, 14.129, 24.721], [-3.789, 6.663, 26.414], [-3.787, 8.533, 27.94], [-3.776, 8.536, 24.732], [-5.403, 9.466, 26.406], [-5.404, 11.334, 27.932], [-5.396, 11.333, 24.718], [-7.021, 12.263, 26.4], [-7.026, 14.13, 27.933], [-7.026, 14.135, 24.718], [-8.64, 15.069, 26.404], [-8.645, 16.936, 27.938], [-8.64, 16.947, 24.724], [-0.01, -0.004, 21.295], [-1.609, 5.604, 21.288], [-2.424, 2.333, 21.298], [-3.241, -0.937, 21.299], [-4.045, -4.21, 21.299], [-4.05, 7.931, 21.29], [-4.851, 4.664, 21.297], [-5.666, 1.407, 21.297], [-6.469, -1.861, 21.294], [-7.279, -5.137, 21.299], [-8.099, 3.738, 21.298], [-8.907, 0.473, 21.286], [-9.98, 4.203, 19.703], [-8.358, -1.401, 19.7], [-1.073, 3.734, 19.702], [-1.889, 0.464, 19.702], [-5.936, 8.405, 19.702], [-2.7, 9.341, 19.7], [-3.503, 6.068, 19.701], [-4.312, 2.802, 19.702], [-5.124, -0.465, 19.702], [-5.931, -3.738, 19.704], [-6.742, 5.137, 19.703], [-7.552, 1.872, 19.701], [-0.54, 1.868, 18.546], [-2.159, 7.475, 18.545], [-2.964, 4.204, 18.546], [-3.778, 0.936, 18.546], [-4.588, -2.334, 18.547], [-4.59, 9.809, 18.546], [-5.396, 6.539, 18.546], [-6.204, 3.273, 18.546], [-7.014, 0.005, 18.546], [-7.82, -3.269, 18.546], [-8.632, 5.607, 18.548], [-9.444, 2.338, 18.546], [-0.003, -0.001, 17.386], [-1.618, 5.605, 17.387], [-2.428, 2.335, 17.386], [-3.239, -0.935, 17.386], [-4.048, -4.205, 17.387], [-4.048, 7.94, 17.387], [-4.856, 4.671, 17.387], [-5.666, 1.403, 17.386], [-6.474, -1.868, 17.387], [-7.283, -5.139, 17.387], [-8.094, 3.738, 17.387], [-8.903, 0.468, 17.386], [-9.98, 4.204, 15.798], [-8.361, -1.402, 15.798], [-1.079, 3.737, 15.798], [-1.888, 0.467, 15.798], [-5.934, 8.409, 15.798], [-2.697, 9.343, 15.798], [-3.506, 6.073, 15.798], [-4.316, 2.803, 15.798], [-5.125, -0.467, 15.798], [-5.934, -3.737, 15.798], [-6.743, 5.139, 15.798], [-7.552, 1.869, 15.798], [0.0, 0.0, 12.504], [-1.618, 5.606, 12.504], [-2.428, 2.336, 12.504], [-3.237, -0.934, 12.504], [-4.046, -4.204, 12.504], [-4.046, 7.942, 12.504], [-4.855, 4.672, 12.504], [-5.664, 1.402, 12.504], [-6.473, -1.869, 12.504], [-7.282, -5.139, 12.504], [-8.092, 3.737, 12.504], [-8.901, 0.467, 12.504], [-9.98, 4.204, 10.914], [-8.361, -1.402, 10.914], [-1.079, 3.737, 10.914], [-1.888, 0.467, 10.914], [-5.934, 8.409, 10.914], [-2.697, 9.343, 10.914], [-3.506, 6.073, 10.914], [-4.316, 2.803, 10.914], [-5.125, -0.467, 10.914], [-5.934, -3.737, 10.914], [-6.743, 5.139, 10.914], [-7.552, 1.869, 10.914], [-0.539, 1.869, 9.75], [-2.158, 7.475, 9.75], [-2.967, 4.204, 9.75], [-3.776, 0.934, 9.75], [-4.585, -2.336, 9.75], [-4.585, 9.811, 9.75], [-5.394, 6.54, 9.75], [-6.204, 3.27, 9.75], [-7.013, 0.0, 9.75], [-7.822, -3.27, 9.75], [-8.631, 5.606, 9.75], [-9.44, 2.336, 9.75], [0.0, 0.0, 8.593], [-1.618, 5.606, 8.593], [-2.428, 2.336, 8.593], [-3.237, -0.934, 8.593], [-4.046, -4.204, 8.593], [-4.046, 7.942, 8.593], [-4.855, 4.672, 8.593], [-5.664, 1.402, 8.593], [-6.473, -1.869, 8.593], [-7.282, -5.139, 8.593], [-8.092, 3.737, 8.593], [-8.901, 0.467, 8.593], [-9.98, 4.204, 7.0], [-8.361, -1.402, 7.0], [-1.079, 3.737, 7.0], [-1.888, 0.467, 7.0], [-5.934, 8.409, 7.0], [-2.697, 9.343, 7.0], [-3.506, 6.073, 7.0], [-4.316, 2.803, 7.0], [-5.125, -0.467, 7.0], [-5.934, -3.737, 7.0], [-6.743, 5.139, 7.0], [-7.552, 1.869, 7.0]]}, "structure_after_dft": {"cell_A": [[-3.237, 11.212, 0.0], [-8.092, -8.409, 0.0], [0.0, 0.0, 34.942]], "symbols": ["Mo", "S", "Se", "Mo", "S", "Se", "Mo", "S", "Se", "Mo", "S", "Se", "Mo", "S", "Se", "Mo", "S", "Se", "Mo", "S", "Se", "Mo", "S", "Se", "Mo", "S", "Se", "Mo", "S", "Se", "Mo", "S", "Se", "Mo", "S", "Se", "Mo", "S", "Se", "S", "S", "S", "S", "S", "S", "S", "S", "S", "S", "S", "S", "Nb", "Nb", "Nb", "Nb", "Nb", "Nb", "Nb", "Nb", "Nb", "Nb", "Nb", "Nb", "C", "C", "C", "C", "C", "C", "C", "C", "C", "C", "C", "C", "Nb", "Nb", "Nb", "Nb", "Nb", "Nb", "Nb", "Nb", "Nb", "Nb", "Nb", "Nb", "S", "S", "S", "S", "S", "S", "S", "S", "S", "S", "S", "S", "S", "S", "S", "S", "S", "S", "S", "S", "S", "S", "S", "S", "Nb", "Nb", "Nb", "Nb", "Nb", "Nb", "Nb", "Nb", "Nb", "Nb", "Nb", "Nb", "C", "C", "C", "C", "C", "C", "C", "C", "C", "C", "C", "C", "Nb", "Nb", "Nb", "Nb", "Nb", "Nb", "Nb", "Nb", "Nb", "Nb", "Nb", "Nb", "S", "S", "S", "S", "S", "S", "S", "S", "S", "S", "S", "S"], "positions_A": [[-10.252, 1.054, 26.4], [-10.253, 2.927, 27.911], [-10.246, 2.918, 24.699], [-11.873, 3.855, 26.384], [-11.878, 5.72, 27.907], [-11.88, 5.723, 24.692], [-13.498, 6.656, 26.389], [-13.5, 8.522, 27.918], [-13.502, 8.532, 24.712], [-8.633, 3.856, 26.386], [-8.638, 5.723, 27.906], [-8.639, 5.723, 24.689], [-10.259, 6.652, 26.387], [-10.254, 8.519, 27.913], [-10.267, 8.52, 24.701], [-11.877, 9.456, 26.402], [-11.869, 11.329, 27.92], [-11.873, 11.322, 24.714], [-7.024, 6.662, 26.385], [-7.022, 8.529, 27.907], [-7.021, 8.53, 24.691], [-8.64, 9.458, 26.386], [-8.632, 11.327, 27.906], [-8.64, 11.322, 24.691], [-10.251, 12.262, 26.391], [-10.252, 14.134, 27.908], [-10.252, 14.129, 24.693], [-3.788, 6.664, 26.398], [-3.787, 8.534, 27.917], [-3.777, 8.535, 24.71], [-5.404, 9.467, 26.387], [-5.402, 11.335, 27.904], [-5.397, 11.332, 24.688], [-7.02, 12.264, 26.379], [-7.024, 14.13, 27.905], [-7.024, 14.137, 24.689], [-8.639, 15.07, 26.384], [-8.646, 16.937, 27.91], [-8.64, 16.947, 24.696], [-0.007, 0.001, 21.256], [-1.611, 5.607, 21.248], [-2.424, 2.336, 21.259], [-3.238, -0.933, 21.259], [-4.044, -4.205, 21.263], [-4.048, 7.937, 21.249], [-4.851, 4.668, 21.258], [-5.664, 1.408, 21.258], [-6.468, -1.859, 21.255], [-7.279, -5.135, 21.261], [-8.096, 3.741, 21.261], [-8.904, 0.474, 21.246], [-9.979, 4.206, 19.673], [-8.358, -1.398, 19.668], [-1.075, 3.736, 19.67], [-1.889, 0.468, 19.67], [-5.936, 8.41, 19.671], [-2.699, 9.346, 19.668], [-3.504, 6.072, 19.669], [-4.312, 2.805, 19.67], [-5.123, -0.462, 19.67], [-5.932, -3.735, 19.673], [-6.742, 5.141, 19.674], [-7.55, 1.874, 19.67], [-0.538, 1.869, 18.499], [-2.157, 7.476, 18.497], [-2.965, 4.205, 18.498], [-3.775, 0.936, 18.498], [-4.585, -2.334, 18.5], [-4.586, 9.812, 18.498], [-5.394, 6.541, 18.499], [-6.202, 3.273, 18.5], [-7.011, 0.004, 18.498], [-7.82, -3.269, 18.499], [-8.63, 5.608, 18.501], [-9.44, 2.338, 18.499], [0.0, 0.002, 17.326], [-1.617, 5.607, 17.325], [-2.426, 2.337, 17.326], [-3.236, -0.934, 17.326], [-4.045, -4.204, 17.327], [-4.046, 7.942, 17.326], [-4.855, 4.672, 17.326], [-5.663, 1.403, 17.326], [-6.471, -1.868, 17.326], [-7.28, -5.137, 17.327], [-8.092, 3.74, 17.327], [-8.9, 0.469, 17.325], [-9.98, 4.204, 15.739], [-8.361, -1.402, 15.739], [-1.079, 3.737, 15.739], [-1.888, 0.467, 15.739], [-5.934, 8.409, 15.739], [-2.697, 9.343, 15.739], [-3.506, 6.073, 15.739], [-4.316, 2.803, 15.739], [-5.125, -0.467, 15.739], [-5.934, -3.737, 15.739], [-6.743, 5.139, 15.739], [-7.552, 1.869, 15.739], [0.0, 0.0, 12.585], [-1.618, 5.606, 12.585], [-2.428, 2.336, 12.585], [-3.237, -0.934, 12.585], [-4.046, -4.204, 12.585], [-4.046, 7.942, 12.585], [-4.855, 4.672, 12.585], [-5.664, 1.402, 12.585], [-6.473, -1.869, 12.585], [-7.282, -5.139, 12.585], [-8.092, 3.737, 12.585], [-8.901, 0.467, 12.585], [-9.98, 4.204, 10.998], [-8.361, -1.402, 10.998], [-1.079, 3.737, 10.998], [-1.888, 0.467, 10.998], [-5.934, 8.409, 10.998], [-2.697, 9.343, 10.998], [-3.506, 6.073, 10.998], [-4.316, 2.803, 10.998], [-5.125, -0.467, 10.998], [-5.934, -3.737, 10.998], [-6.743, 5.139, 10.998], [-7.552, 1.869, 10.998], [-0.539, 1.869, 9.823], [-2.158, 7.475, 9.823], [-2.967, 4.204, 9.823], [-3.776, 0.934, 9.823], [-4.585, -2.336, 9.823], [-4.585, 9.811, 9.823], [-5.394, 6.54, 9.823], [-6.204, 3.27, 9.823], [-7.013, 0.0, 9.823], [-7.822, -3.27, 9.823], [-8.631, 5.606, 9.823], [-9.44, 2.336, 9.823], [0.0, 0.0, 8.652], [-1.618, 5.606, 8.652], [-2.428, 2.336, 8.652], [-3.237, -0.934, 8.652], [-4.046, -4.204, 8.652], [-4.046, 7.942, 8.652], [-4.855, 4.672, 8.652], [-5.664, 1.402, 8.652], [-6.473, -1.869, 8.652], [-7.282, -5.139, 8.652], [-8.092, 3.737, 8.652], [-8.901, 0.467, 8.652], [-9.98, 4.204, 7.067], [-8.361, -1.402, 7.067], [-1.079, 3.737, 7.067], [-1.888, 0.467, 7.067], [-5.934, 8.409, 7.067], [-2.697, 9.343, 7.067], [-3.506, 6.073, 7.067], [-4.316, 2.803, 7.067], [-5.125, -0.467, 7.067], [-5.934, -3.737, 7.067], [-6.743, 5.139, 7.067], [-7.552, 1.869, 7.067]]}}], "notes_on_the_results": {"notes": ["the sheet is polar, so its ionisation energy and affinity are those of the side that faces the contact; on the free sheet's far side the vacuum level differs from that side's by +0.74 eV, in r²SCAN"]}, "run_times": ["starting structure from the learned potential PET-MAD, 2 runs (13 to 159 atoms): 18 to 48 s each on 16 vCPUs (Intel Xeon).", "r²SCAN+rVV10 relaxation in our DFT code (13 atoms): 105 s on 16 vCPUs (Intel Xeon).", "r²SCAN+rVV10 single point in our DFT code (13 atoms): 51 s on 16 vCPUs (Intel Xeon).", "r²SCAN+rVV10 single points on the whole and its two parts in our DFT code (13 atoms): 34 s on 16 vCPUs (AMD EPYC).", "r²SCAN+rVV10 relaxation in our DFT code (159 atoms): 413 s on 60 vCPUs (AMD EPYC).", "r²SCAN+rVV10 single point in our DFT code (159 atoms): 340 s on 60 vCPUs (Intel Xeon).", "r²SCAN+rVV10 single points on the whole and its two parts in our DFT code (159 atoms): 389 s on 60 vCPUs (AMD EPYC)."]}